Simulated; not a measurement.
{"subject": "Segregation of Mo in place of Si to the coincidence interface of tetragonal MoSi2(110) with Ti-terminated TiN(111)", "series": ["Guests in place of Si at the coincidence interface of tetragonal MoSi2(110) with Ti-terminated TiN(111), in which the guest changes", "Mo in place of Si at the interfaces of MoSi2 (C11b), in which the other material or the faces that meet changes"], "method": "Plane-wave PAW r²SCAN, at a cutoff of 510 eV, with no spin–orbit coupling, zero-point energy or entropy. The periodic cell has 135 sites and one guest for every 0.71 nm² of the interface, 9.0 Å from its images. Its size is fixed, and its second interface, whose atoms are held, is 13.6 Å away across the MoSi2. The learned potential PET-MAD proposed forms at the interface from 63 starts. r²SCAN relaxed 6 of those forms, mostly the likeliest to be lowest. The perfect crystal, in a cell of 81 sites, was searched likewise. A guest beside a vacancy wasn't tried, and a large one may lie lower there. Nor was it tried on the sites of the TiN or inside that, where it may lie lower. Relaxations ran to 0.015 eV/Å, looser than the program's default, on 6 k-points with a Gaussian smearing of 0.25 eV. Each energy is a single point on 35 k-points, at a smearing of 0.15 eV, with a search for lower electronic states, extrapolated to no smearing. In those the program solves a few k-points and interpolates to the rest, which isn't its default, and the search's trials take a coarser mesh. The other cells' meshes are about as dense. The other methods are such single points on r²SCAN's lowest structures, scaled to their own volume of MoSi2: PBEsol (480 eV, lengths × 0.9978) and RPBE (480 eV, lengths × 1.0101). Neighbours are an element's atoms up to 1.25 times as far as its nearest. A segregation energy is a form's energy less that of the guest's lowest form in the perfect crystal, so a negative one means that the interface binds it. The perfect crystal's lowest form was also relaxed in r²SCAN in a cell of 432 sites. That changes its lowest energy by -0.07 eV in r²SCAN, -0.08 eV in PBEsol and -0.06 eV in RPBE, and the segregation energies count from there. Whether the guest would dissolve or precipitate isn't tested.", "known_errors": "In our tests on 6 cases at interfaces, twice the area moved the lowest segregation energy by 0.04 eV on average (8% of the mean size, and at most 0.11 eV), and the change in the work of separation by 0.07 eV on average (8% of the mean size, and at most 0.18 eV). Harder searches on other potentials found a form over 0.05 eV lower, in the bulk or at the interface, in none of 20 random cases, and on the faces in 4 of 20. None of those tests had a compound wire or SiO2. In MoSi2 and WSi2 a defect's energy can converge slowly with the cell's size. So a weak binding's sign may differ at a lower coverage. ", "lab_check": "Too few measurements could be compared to pass or fail our segregation energies at interfaces. Against the only one, a loosely measured enthalpy at Al's interface with Al₂O₃, r²SCAN bound the guest too weakly, by 57% of the measured size.", "clean_interface": {"method": "r²SCAN", "surface_cells_of_wire_and_partner": [4, 9], "angle_between_their_shortest_lattice_vectors_deg": 0.1, "wire_strain_percent": 0, "partner_principal_strains_percent": [0.9, 0.6], "wire_thickness_A": 13.6, "partner_thickness_A": 9.6, "wire_atoms_in_a_full_layer": 12, "wire_atoms_added_at_the_interface": 0, "wires_outer_layers": [{"atoms": 12, "spacing_from_the_partners_first_layer_A": 2.34}], "pairs_across_the_interface": {"Mo-N": {"shortest_A": 3.6}, "Mo-Ti": {"shortest_A": 2.52, "within_3.77_A": {"pairs_per_nm2": 24.0, "mean_A": 3.26}}, "Si-N": {"shortest_A": 3.49}, "Si-Ti": {"shortest_A": 2.47, "within_3.25_A": {"pairs_per_nm2": 19.8, "mean_A": 2.66}}}, "work_of_separation_J_m2": 4.33, "work_of_parting_one_layer_within_the_wire_J_m2": 3.93, "found_by": "learned potentials' searches over translations and the number of the wire's formula units, with the lowest forms relaxed in r²SCAN. The orientation and termination were chosen, and the interface was kept sharp."}, "in_the_perfect_crystal": [{"form": "in place of Si", "r²SCAN": {"site_without_the_guest": {"neighbours": "9 Si at a mean 2.88 Å and 5 Mo at a mean 2.60 Å", "Voronoi_volume_A3": 13.4}, "guest_to_neighbours_A": {"Mo": [2.56, 2.67, 2.67, 2.67, 2.67], "Si": [2.65, 2.65, 2.65, 2.65, 2.67, 3.18, 3.18, 3.19, 3.19]}, "guest_Voronoi_volume_A3": 13.9, "largest_move_of_the_host_A": 0.06, "guest_Bader_charge_e": 0.44, "guest_Hirshfeld_moment_muB": 0.85}, "PBEsol": {"guest_Hirshfeld_moment_muB": 0.55}, "RPBE": {"guest_Hirshfeld_moment_muB": 0.68}}], "at_the_interface": [{"form": "in place of Si, 1.1 Å from the plane", "such_places_per_nm2": 1.41, "r²SCAN": {"site_without_the_guest": {"neighbours": "4 Si at a mean 2.66 Å, 4 Mo at a mean 2.63 Å and 3 Ti at a mean 2.88 Å", "Voronoi_volume_A3": 14.2}, "guest_to_neighbours_A": {"Mo": [2.6, 2.66, 2.66, 2.96], "Si": [2.61, 2.61, 2.68, 2.75], "Ti": [2.66, 2.66, 3.25], "N": [3.38, 4.05, 4.05]}, "guest_Voronoi_volume_A3": 14.6, "largest_move_of_the_host_A": 0.15, "guest_Bader_charge_e": -0.14, "guest_Hirshfeld_moment_muB": 0.0, "segregation_energy_eV": -2.16}, "PBEsol": {"guest_Hirshfeld_moment_muB": 0.0}, "RPBE": {"guest_Hirshfeld_moment_muB": 0.0}}, {"form": "in place of Si, 1.1 Å from the plane (the roomiest site)", "such_places_per_nm2": 1.41, "r²SCAN": {"site_without_the_guest": {"neighbours": "4 Mo at a mean 2.62 Å, 6 Si at a mean 2.85 Å, 3 Ti at a mean 2.91 Å and 3 N at a mean 3.94 Å", "Voronoi_volume_A3": 14.2}, "guest_to_neighbours_A": {"Mo": [2.56, 2.66, 2.66, 2.95], "Si": [2.63, 2.63, 2.69, 2.73], "Ti": [2.65, 2.65, 3.31], "N": [3.44, 3.97, 3.97]}, "guest_Voronoi_volume_A3": 14.7, "largest_move_of_the_host_A": 0.11, "guest_Bader_charge_e": -0.14, "guest_Hirshfeld_moment_muB": 0.0, "segregation_energy_eV": -2.09}}, {"form": "in place of Si, 1.1 Å from the plane", "such_places_per_nm2": 2.82, "r²SCAN": {"site_without_the_guest": {"neighbours": "4 Mo at a mean 2.62 Å, 5 Si at a mean 2.76 Å, 2 Ti at a mean 2.71 Å and 3 N at a mean 3.94 Å", "Voronoi_volume_A3": 14.2}, "guest_to_neighbours_A": {"Mo": [2.59, 2.64, 2.71, 2.83], "Si": [2.6, 2.61, 2.71, 2.8, 3.2], "Ti": [2.67, 2.68, 3.31], "N": [3.48, 3.97, 3.99]}, "guest_Voronoi_volume_A3": 14.7, "largest_move_of_the_host_A": 0.14, "guest_Bader_charge_e": -0.17, "guest_Hirshfeld_moment_muB": 0.0, "segregation_energy_eV": -2.03}}, {"form": "in place of Si, 1.1 Å from the plane", "such_places_per_nm2": 2.82, "r²SCAN": {"site_without_the_guest": {"neighbours": "4 Si at a mean 2.64 Å, 4 Mo at a mean 2.63 Å and 3 Ti at a mean 2.89 Å", "Voronoi_volume_A3": 14.1}, "guest_to_neighbours_A": {"Si": [2.58, 2.59, 2.69, 2.82], "Mo": [2.62, 2.64, 2.7, 2.86], "Ti": [2.66, 2.68, 3.24], "N": [3.41, 4.06, 4.09]}, "guest_Voronoi_volume_A3": 14.6, "largest_move_of_the_host_A": 0.17, "guest_Bader_charge_e": -0.17, "guest_Hirshfeld_moment_muB": 0.0, "segregation_energy_eV": -2.02}}, {"form": "in place of Si, 1.4 Å from the plane", "such_places_per_nm2": 1.41, "r²SCAN": {"site_without_the_guest": {"neighbours": "4 Mo at a mean 2.57 Å, 6 Si at a mean 2.72 Å and 1 Ti at a mean 2.47 Å", "Voronoi_volume_A3": 13.1}, "guest_off_that_site_A": 0.4, "guest_to_neighbours_A": {"Ti": [2.41], "Mo": [2.6, 2.66, 2.66, 2.85], "Si": [2.64, 2.64, 2.64, 2.76]}, "guest_Voronoi_volume_A3": 14.9, "largest_move_of_the_host_A": 0.34, "guest_Bader_charge_e": 0.0, "guest_Hirshfeld_moment_muB": 0.0, "segregation_energy_eV": -1.09}}, {"form": "in place of Si, 1.4 Å from the plane (the tightest site)", "such_places_per_nm2": 1.41, "r²SCAN": {"site_without_the_guest": {"neighbours": "4 Mo at a mean 2.58 Å, 6 Si at a mean 2.70 Å and 1 Ti at a mean 2.47 Å", "Voronoi_volume_A3": 12.9}, "guest_off_that_site_A": 0.45, "guest_to_neighbours_A": {"Ti": [2.42], "Si": [2.56, 2.64, 2.66, 2.73], "Mo": [2.59, 2.61, 2.77, 2.84]}, "guest_Voronoi_volume_A3": 14.7, "largest_move_of_the_host_A": 0.33, "guest_Bader_charge_e": 0.01, "guest_Hirshfeld_moment_muB": 0.0, "segregation_energy_eV": -0.91}}], "lowest_form": {"segregation_energy_eV": {"r²SCAN": -2.16, "PBEsol": -2.22, "RPBE": -2.09}, "agreement": "The methods agree on the sign. In r²SCAN, PBEsol and RPBE the interface binds the guest. They span 0.13 eV, or 6% of the largest."}, "cohesion": {"method": "The cell is parted between its two materials by 13 Å of vacuum, with a dipole correction, and relaxed. The change in the work of separation is the guest's energy on the faces less that in its lowest form at the interface (Rice and Wang's measure), so a positive one strengthens it and a negative one embrittles it. This is ideal brittle parting, with no plasticity, and it matters only as far as the guest gathers there. r²SCAN relaxed 2 of the potential's forms on the faces. The two materials stay joined at the cell's second interface.", "lab_check": "This sort missed its lab check, of the sign of a guest's effect on adhesion. With the guest in the lowest form that counted on either face, r²SCAN (in some cases r²SCAN+rVV10) had the right sign in 12 of 13 cases where it lowers a measured adhesion, and in 6 of 11 where it raises one (3 of 11 before we found values on oxides' faces unsound, and stopped counting them). With the guest kept on the wire's face those were 9 of 13 and 9 of 11. Most of the measurements are loose, and a bare face can be far more reactive than a real one.", "doubts": ["Some of these results are doubtful; see the notes after them."], "with_the_guest_on_the_face_of_the_wire": {"form": "in place of Si, in the outermost plane of the face of MoSi2", "r²SCAN": {"site_without_the_guest": {"neighbours": "4 Si at a mean 2.61 Å and 4 Mo at a mean 2.61 Å"}, "guest_to_neighbours_A": {"Si": [2.58, 2.65, 2.65, 2.7], "Mo": [2.61, 2.61, 2.63, 2.68]}, "largest_move_of_the_host_A": 0.15, "guest_Bader_charge_e": 0.38, "guest_Hirshfeld_moment_muB": 0.0, "change_in_work_function_eV": 0.32, "segregation_energy_eV": -2.97}, "PBEsol": {"guest_Hirshfeld_moment_muB": 0.0}, "RPBE": {"guest_Hirshfeld_moment_muB": 0.0}, "change_in_work_of_separation_eV_per_guest": {"r²SCAN": -0.82, "PBEsol": -0.69, "RPBE": -0.75}, "at_this_coverage": {"r²SCAN": {"J_m2": -0.19, "percent_of_the_clean_work": -4.3}}, "agreement": "The methods agree on the sign. In r²SCAN, PBEsol and RPBE it lowers the work of separation of the interface. They span 0.13 eV, or 16% of the largest."}, "with_the_guest_on_the_face_of_the_other_material": {"form": "1.9 Å beyond the outermost plane of the face of TiN, with one Si site left empty on the other face", "r²SCAN": {"site_without_the_guest": {"neighbours": "4 Si at a mean 2.61 Å and 4 Mo at a mean 2.61 Å"}, "guest_to_neighbours_A": {"Ti": [2.46, 2.47, 2.69]}, "largest_move_of_the_host_A": 0.09, "guest_Bader_charge_e": -0.87, "guest_Hirshfeld_moment_muB": 1.63, "change_in_work_function_eV": -0.49, "segregation_energy_eV": -0.5}, "PBEsol": {"guest_Hirshfeld_moment_muB": 0.56}, "RPBE": {"guest_Hirshfeld_moment_muB": 0.88}, "change_in_work_of_separation_eV_per_guest": {"r²SCAN": 1.66, "PBEsol": 2.21, "RPBE": 1.6}, "at_this_coverage": {"r²SCAN": {"J_m2": 0.38, "percent_of_the_clean_work": 8.7}}, "agreement": "The methods agree on the sign. In r²SCAN, PBEsol and RPBE it raises the work of this parting, which isn't the easiest. They span 0.61 eV, or 28% of the largest."}, "notes_on_the_results": {"doubts": ["In r²SCAN, PBEsol and RPBE, on the faces, the cell without the guest is magnetic, and the guest can change its moments.", "The clean MoSi2 parts more easily within itself, so this isn't where the joint would break, and its own atoms may also gain by staying on the other face."]}}, "structure": {"about": "The lowest form at the interface, relaxed in r²SCAN, in Å, from the guest outwards. The interface is normal to z.", "cell": [[9.035, 0.0, 0.0], [4.496, 7.837, 0.0], [1.122, 0.65, 23.159]], "atoms": "Mo 0.00 0.00 0.00; Mo 2.24 1.29 -0.31; Si -0.08 2.60 -0.18; Si 2.21 -1.37 -0.18; Ti 0.59 -1.41 2.17; Ti -0.93 1.22 2.17; Mo -2.32 1.26 -0.32; Mo -0.06 -2.64 -0.32; Si -2.28 -1.32 -0.52; Si 1.05 0.61 -2.47; Mo -1.20 -0.70 -2.62; Ti 2.04 1.18 2.24; Si -1.20 1.90 -2.53; Si 1.05 -1.98 -2.53; N 0.56 0.33 3.32; Ti -2.41 -1.39 1.98; N -2.44 0.34 3.22; N -0.92 -2.28 3.22; Mo 1.05 3.24 -2.53; Mo 3.33 -0.70 -2.53; Si -3.46 0.61 -2.53; Si -1.19 -3.31 -2.53; Ti 3.64 -1.38 2.12; Ti 0.62 3.84 2.12; N 2.13 -2.28 3.22; N -0.91 2.98 3.22; Si -4.53 -0.12 -0.17; Si -2.36 -3.87 -0.17; Ti -0.91 -0.53 4.45; Si 3.31 1.92 -2.52; Si -3.47 -2.01 -2.59; Si -0.09 -0.05 -4.81; N 3.61 0.35 3.26; N 2.10 2.95 3.26; Ti 2.11 -0.53 4.48; Ti 0.59 2.09 4.48; Si 4.53 2.62 -0.19; Mo -4.60 -2.67 -0.33; Mo 2.17 1.26 -4.79; Si -0.08 2.57 -4.79; Si 2.19 -1.35 -4.79; Ti 0.62 -3.15 4.39; Ti -2.42 2.11 4.39; Mo -2.35 1.26 -4.81; Mo -0.08 -2.67 -4.81; Si -2.33 -1.35 -4.81; N -3.90 -2.26 3.22; Ti 5.06 1.23 2.04; Ti 3.59 3.78 2.04; N -0.91 1.21 5.68; N 0.60 -1.39 5.68; Ti -3.91 -0.52 4.43; Ti -2.40 -3.13 4.43; Ti 3.62 2.09 4.44; N 2.12 1.23 5.71; N -2.41 -1.39 5.68; Si -4.62 -0.06 -4.80; Si -2.35 -3.98 -4.80; N 5.09 2.95 3.21; N 0.61 3.85 5.68; N 3.64 -1.38 5.68; Mo 5.55 3.21 -2.56; Ti 0.62 0.36 6.95; Si 4.43 2.57 -4.82; Si -5.70 -3.30 -2.59; Si 1.05 0.61 -7.05; Mo -4.60 -2.67 -4.82; Mo -1.23 -0.71 -7.06; Ti -0.88 -2.26 6.92; Ti -2.40 0.36 6.92; Si -1.25 1.90 -7.07; Si 1.02 -2.03 -7.07; Ti -0.88 2.97 6.87; Ti 2.13 -2.24 6.87; Ti -5.42 -3.14 4.39; N 3.60 3.84 5.67; N 5.12 1.21 5.67; Si 6.72 3.89 -0.50; Mo 1.02 3.21 -7.06; Mo 3.29 -0.71 -7.06; Ti 6.57 3.81 1.98; Ti 2.11 2.96 6.96; Ti 3.62 0.36 6.96; Si -3.48 0.61 -7.07; Si -1.20 -3.32 -7.07; Si 3.28 1.90 -7.05; Si -3.50 -2.03 -7.05; N -0.88 -0.51 8.13; Ti -3.90 -2.26 6.92; N 0.61 2.10 8.12; N 2.13 -0.51 8.12; N -2.40 2.08 8.06; N 0.61 -3.12 8.06; N -2.38 -3.13 8.14; N -3.90 -0.51 8.14; Ti 5.11 2.96 6.87; N 3.64 2.11 8.12; Si -0.13 -0.08 -9.27; Si -6.87 -3.98 -4.82; Ti -0.90 1.25 9.23; Ti 0.64 -1.40 9.23; N 6.62 3.83 5.64; Mo 5.54 3.21 -7.08; Mo 2.16 1.25 -9.30; Si -2.34 -1.36 -9.26; Ti 2.14 1.24 9.34; Si -0.12 2.55 -9.33; Si 2.15 -1.37 -9.33; Si -5.74 -3.32 -7.05; Mo -2.38 1.25 -9.34; Mo -0.10 -2.68 -9.34; Ti -2.39 -1.39 9.36; Ti 0.58 3.84 9.27; Ti 3.62 -1.41 9.27; N -5.38 -3.11 8.06; Si -4.63 -0.06 -9.33; Si -2.36 -3.99 -9.33; Si 4.41 2.55 -9.38; Ti 3.66 3.84 9.28; Ti 5.15 1.26 9.28; Mo -4.64 -2.69 -9.29; Si 0.98 0.57 -11.35; Mo -1.24 -0.72 -11.51; Si -0.13 2.50 11.51; Si 2.10 -1.35 11.51; Si -2.36 1.16 11.48; Si -0.17 -2.63 11.48; Ti 6.63 3.84 9.04; Mo 3.26 -0.72 -11.53; Mo 1.00 3.18 -11.53; Si -3.49 -2.02 -11.33; Si -6.89 -3.99 -9.38; Si 4.34 2.51 11.52; Si -4.57 -2.65 11.49; Mo 6.63 3.84 11.56"}, "run_times": ["relaxations with the learned potential PET-MAD, which propose the guest's sites, 3 runs (81 to 135 atoms): 51 to 303 s each on 16 vCPUs (AMD EPYC).", "r²SCAN relaxation, 12 runs (81 to 135 atoms): 67 to 473 s each on 8 vCPUs (AMD EPYC, Intel Xeon).", "r²SCAN single point, with a search for lower electronic states, in the DFT code, 3 runs (81 atoms): 231 to 659 s each on 8 vCPUs (AMD EPYC).", "r²SCAN single point, with a search for lower electronic states, in the DFT code (81 atoms): 121 s on 16 vCPUs (AMD EPYC).", "PBEsol stresses of the perfect crystal, for its lattice, in the DFT code (3 atoms): 20 s on 16 vCPUs (AMD EPYC).", "PBEsol single point, with a search for lower electronic states, in the DFT code (81 atoms): 225 s on 16 vCPUs (Intel Xeon).", "PBEsol single point, with a search for lower electronic states, in the DFT code, 3 runs (81 atoms): 78 to 196 s each on 8 vCPUs (AMD EPYC).", "RPBE stresses of the perfect crystal, for its lattice, in the DFT code (3 atoms): 19 s on 16 vCPUs (AMD EPYC).", "RPBE single point, with a search for lower electronic states, in the DFT code (81 atoms): 164 s on 16 vCPUs (Intel Xeon).", "RPBE single point, with a search for lower electronic states, in the DFT code, 3 runs (81 atoms): 99 to 208 s each on 8 vCPUs (AMD EPYC).", "r²SCAN single point, with a search for lower electronic states, in the DFT code, 9 runs (135 atoms): 32 to 146 s each on one H200.", "r²SCAN single point, with a search for lower electronic states, in the DFT code, 4 runs (81 to 432 atoms): 16 to 69 s each on one H100.", "PBEsol single point, with a search for lower electronic states, in the DFT code, 3 runs (135 to 432 atoms): 26 to 35 s each on one H100.", "PBEsol single point, with a search for lower electronic states, in the DFT code, 4 runs (135 atoms): 19 to 55 s each on one H200.", "RPBE single point, with a search for lower electronic states, in the DFT code, 2 runs (135 atoms): 21 to 68 s each on one H200.", "RPBE single point, with a search for lower electronic states, in the DFT code, 5 runs (135 to 432 atoms): 21 to 51 s each on one H100.", "r²SCAN relaxation, 3 runs (135 atoms): 38 to 73 s each on one H200.", "r²SCAN relaxation, 2 runs (135 to 432 atoms): 32 to 36 s each on one H100.", "rev-vdW-DF2 stresses of the perfect crystal, for its lattice, in the DFT code (3 atoms): 36 s on 16 vCPUs (Intel Xeon).", "rev-vdW-DF2 single point, with a search for lower electronic states, in the DFT code, 2 runs (81 atoms): 112 to 136 s each on 8 vCPUs (AMD EPYC).", "rev-vdW-DF2 single point, with a search for lower electronic states, in the DFT code, 2 runs (432 atoms): 34 to 38 s each on one H100."]}